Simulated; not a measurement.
{"formula": "AgGaSiSe4", "space_group": "I-4", "property": "point defect", "of": {"defect": "F on Se's site"}, "method": {"name": "HSE06 supercell at one k-point, with the atoms held where r²SCAN+rVV10 left them after a search in PBEsol, and corrected for its size", "program": "VASP 6.6.1, with our DFT code for the band gap and the permittivities, and pydefect 0.10.1 for the correction"}, "notes": ["Charges from +1 to −1 were calculated, in a supercell of 56 atoms whose images lie 11.5 Å apart. There, at one mean-value k-point, away from Γ, VASP relaxed eleven defect structures with PBEsol, and then, with r²SCAN+rVV10, the best at each charge that the defect held. A relaxation stops, often at its first step in the second functional, once it is predicted to gain under 4 meV more in the first or 8 meV in the second, and that gain is counted. One that runs out of steps may have up to 50 meV left. The size correction (after Kumagai and Oba) uses a static permittivity of 9.3 to 10.0 by axis.", "Only the nearest neighbours are listed, so longer bonds may be left out.", "The remaining notes are on the crystal's structure and ground state.", "r²SCAN+rVV10 puts Cu's and Ag's filled d levels too high, so such a compound's gap is typically 0.6 to 1.1 eV too narrow, and can close."], "caution": "Some of these results are doubtful; see the notes after them.", "values": {"host_band_gap_eV": 2.64, "stable_charges": [1, -1], "transition_levels": [{"charges": "+1/-1", "above_valence_band_eV": 1.55, "below_conduction_band_eV": 1.09}]}, "structure": {"cell": {"a": 5.749, "c": 10.253}, "sites": [["Ag", "2a", 0, 0, 0], ["Ga", "2c", 0, 0.5, 0.25], ["Si", "2b", 0, 0, 0.5], ["Se", "8g", 0.2146, 0.2336, 0.6346]], "relaxed_in": "r²SCAN+rVV10", "starting_structure": "a guess, made by putting other elements into a structure that a learned potential had relaxed, and scaling its cell"}, "ground_state": {"method": "r²SCAN+rVV10", "program": "our DFT code", "energy_above_hull_meV_per_atom": 0, "magnetic_order": "none"}, "notes_on_the_results": {"notes": ["VASP then ran HSE06 on four of the defect's structures and on the perfect cell, with the atoms held. Those are the states that were stable in r²SCAN or might become so, and the hybrid hasn't tested any other charge. The valence-band top is the perfect cell's highest level, moved by r²SCAN's step from its k-point to the true top, and the gap of 2.6 eV is HSE06's by our DFT code.", "As the Fermi level rises through the gap, the defect's charge goes from +1 to −1. (+1/−1) lies 1.55 eV above the valence-band top and 1.09 eV below the conduction-band bottom. It takes more than one electron at once (negative U), and there the charge 0 lies 0.38 eV higher.", "Counting from the valence-band top, the study from r²SCAN+rVV10's energies, in the same gap, has (+1/−1) at 1.42 eV.", "At a charge of +1, it has 1 Si at 1.61 Å, where Se had 1 Si at 2.29 Å, 1 Ga at 2.43 Å and 1 Ag at 2.63 Å (of which 1 Ag is now 3.30 Å away and 1 Ga is now 3.78 Å away), and lies 0.8 Å off the site, and one Ga atom has moved 1.0 Å away from the defect's site. At a charge of −1, it has 1 Si at 1.61 Å, where Se had 1 Si at 2.29 Å, 1 Ga at 2.43 Å and 1 Ag at 2.63 Å (of which 1 Ag is now 2.91 Å away and 1 Ga is now 2.90 Å away), and lies 1.0 Å off the site, and one Ga atom has moved 0.8 Å off its site.", "HSE06 often makes so wide a gap too narrow, by a few tenths of an eV or, in the widest, by over 2 eV, so levels may lie further from one edge or both than is given, and one just inside the true gap may be missed."], "on_the_method": {"known_error": "Twenty donors' levels were 0.13 eV from measured ones on average, but the eight deeper than 0.1 eV were 0.3 off and the worst 1.2."}}, "run_times": {"this_property": ["Our DFT code, r²SCAN single point, 2 runs (7 atoms): 9 s (4×4×4 k-mesh) and 13 s (245 k-points) on 4 vCPUs (AMD EPYC).", "Our DFT code, r²SCAN single point with band energies, 2 runs (7 atoms, 4×4×4 k-mesh): 8 s (bands at 13 k-points) and 14 s (bands at 63 k-points) on 4 vCPUs (AMD EPYC).", "Our DFT code, HSE06 single point with band energies (7 atoms, 4×4×4 k-mesh, bands at 3 k-points): 2.2 min on 16 vCPUs (Intel Xeon).", "Our DFT code, r²SCAN single point with band energies (7 atoms, 5×5×5 k-mesh, bands at 4 k-points): 14 s on 4 vCPUs (Intel Xeon).", "Our DFT code, r²SCAN DFPT Γ-point phonons, permittivity and Born charges with their ground state (7 atoms, 5×5×5 k-mesh, further k-points of its own for the field's response): 51 s on 16 vCPUs (Intel Xeon).", "pydefect, finite-size charge corrections, 17 runs: 2 to 3 s each on 4 vCPUs, summing to 37 s.", "Its runs, timed or not, include those on the perfect crystal, and the semilocal search for the defect's structures."]}}